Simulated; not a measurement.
{"formula": "Sc5GeTe4", "space_group": "I4/m", "property": "phonon spectrum", "method": {"name": "harmonic phonons by finite displacements in r²SCAN", "program": "The DFT code for the forces and phonopy 4.13 for the interpolation, with our own scripts for the force constants and sums", "known_error": "In our tests on crystals that r²SCAN makes metals without moments, the entropy at 298 K was typically 2% from the measured one and at worst 13% too low (13 crystals), the highest optical frequency at Γ, without any longitudinal shift, typically 4% and at worst 14% (14), and the zone's boundary wasn't tested."}, "notes": ["The force constants are from frozen waves at 4 distinct wavevectors, on a superlattice that is at least 11 Å across.", "The electrons are smeared by 0.15 eV, which weakens any anomaly that comes from the Fermi surface.", "The sums over the modes are given whether or not the crystal survives to each temperature, and leave out anharmonicity, thermal expansion and the electrons' part.", "The k-points can move a metal's low modes far: in our tests a denser mesh raised one by half in one metal, and made a large imaginary one real in another.", "An instability that the Fermi surface causes between the calculated wavevectors could be missed, as could a weak one to a uniform strain.", "The Debye temperature is that of a Debye spectrum with the same mean frequency, and can lie far from the usual one, which rests on the sound waves.", "The dispersion's lines are in the reciprocal axes of the conventional cell, and run from Γ up to the wave that doubles the primitive cell. A point with * is interpolated, which is least sure for the lowest branches, and can make a real mode imaginary.", "Wavevectors q are in the reciprocal axes of the conventional cell. After ≡ comes the shortest equivalent one.", "The values leave out spin–orbit coupling."], "structure": {"cell": {"a": 9.238, "c": 5.797}, "sites": [["Sc", "2a", 0, 0, 0], ["Sc", "8h", 0.2298, 0.4061, 0], ["Ge", "2b", 0, 0, 0.5], ["Te", "8h", 0.0932, 0.695, 0]], "relaxed_in": "r²SCAN", "starting_structure": "a calculated one from the Alexandria database"}, "values": {"has_imaginary_modes": false, "highest_frequency_cm-1": 257, "optical_frequencies_at_gamma_cm-1": [67, 67, 76, 82, 87, 88, 90, 90, 112, 113, 113, 116, 173, 173, 173, 177, 182, 192, 192, 199, 199, 214, 214, 216, 219, 255, 255], "frequencies_at_zone_boundary_cm-1": {"q = (1/2, 1/2, 0)": [49, 52, 63, 67, 68, 68, 70, 71, 82, 84, 91, 103, 111, 117, 117, 171, 177, 178, 179, 182, 190, 196, 197, 199, 212, 214, 218, 219, 253, 255], "q = (0, 0, 1) ≡ (1, 0, 0)": [57, 57, 60, 60, 62, 65, 73, 75, 75, 80, 82, 118, 118, 118, 119, 163, 163, 170, 178, 181, 195, 196, 200, 200, 213, 217, 218, 218, 254, 254], "q = (1/2, 0, 1/2)": [64, 64, 73, 82, 84, 92, 98, 100, 105, 110, 116, 130, 131, 135, 138, 145, 167, 170, 174, 176, 177, 188, 188, 192, 194, 199, 201, 205, 256, 257]}, "dispersion_cm-1": {"(ζ, 0, 0)": {"ζ = 0": [0, 0, 0, 67, 67, 76, 82, 87, 88, 90, 90, 112, 113, 113, 116, 173, 173, 173, 177, 182, 192, 192, 199, 199, 214, 214, 216, 219, 255, 255], "ζ = 1/2*": [37, 38, 62, 63, 67, 71, 72, 77, 82, 84, 98, 101, 105, 111, 129, 168, 174, 177, 180, 184, 188, 192, 197, 202, 212, 216, 217, 219, 253, 254], "ζ = 1": [57, 57, 60, 60, 62, 65, 73, 75, 75, 80, 82, 118, 118, 118, 119, 163, 163, 170, 178, 181, 195, 196, 200, 200, 213, 217, 218, 218, 254, 254]}, "(ζ, ζ, 0)": {"ζ = 0": [0, 0, 0, 67, 67, 76, 82, 87, 88, 90, 90, 112, 113, 113, 116, 173, 173, 173, 177, 182, 192, 192, 199, 199, 214, 214, 216, 219, 255, 255], "ζ = 1/4*": [27, 35, 56, 64, 67, 71, 73, 77, 83, 86, 92, 99, 117, 120, 123, 171, 171, 176, 177, 186, 190, 195, 198, 199, 213, 214, 218, 219, 254, 255], "ζ = 1/2": [49, 52, 63, 67, 68, 68, 70, 71, 82, 84, 91, 103, 111, 117, 117, 171, 177, 178, 179, 182, 190, 196, 197, 199, 212, 214, 218, 219, 253, 255]}, "(0, 0, ζ)": {"ζ = 0": [0, 0, 0, 67, 67, 76, 82, 87, 88, 90, 90, 112, 113, 113, 116, 173, 173, 173, 177, 182, 192, 192, 199, 199, 214, 214, 216, 219, 255, 255], "ζ = 1/2*": [49, 49, 82, 85, 88, 88, 100, 109, 109, 113, 115, 130, 132, 138, 138, 140, 168, 168, 168, 177, 178, 184, 184, 189, 196, 200, 204, 204, 257, 257], "ζ = 1": [57, 57, 60, 60, 62, 65, 73, 75, 75, 80, 82, 118, 118, 118, 119, 163, 163, 170, 178, 181, 195, 196, 200, 200, 213, 217, 218, 218, 254, 254]}}, "density_of_states": {"bin_width_cm-1": 20, "percent_of_modes": [0, 1, 4, 13, 15, 11, 7, 2, 12, 18, 12, 0, 7]}, "mean_frequency_cm-1": 144, "mean_frequency_by_element_cm-1": {"Sc": 168, "Ge": 166, "Te": 109}, "debye_temperature_of_the_mean_frequency_K": 277, "widest_gap_cm-1": 34, "branch_groups": [{"branches": 28, "range_cm-1": [0, 219], "kinetic_energy_percent": {"Sc": 50, "Te": 43}}, {"branches": 2, "range_cm-1": [253, 257], "kinetic_energy_percent": {"Ge": 55, "Sc": 45}}], "zero_point_energy_meV_per_atom": 26.8, "vibrational_free_energy_meV_per_atom": {"50 K": 26, "100 K": 21, "200 K": -1, "298 K": -34, "600 K": -179, "1000 K": -432}, "vibrational_entropy_J_per_K_mol_atoms": {"50 K": 4.5, "100 K": 13.6, "200 K": 27.7, "298 K": 37.0, "600 K": 54.0, "1000 K": 66.7}, "isochoric_heat_capacity_J_per_K_mol_atoms": {"50 K": 8.8, "100 K": 17.4, "200 K": 22.6, "298 K": 23.8, "600 K": 24.7, "1000 K": 24.8}, "isochoric_specific_heat_at_298_K_J_per_g_K": 0.295, "mean_on_site_force_constant_N_per_m": {"Sc": 82, "Ge": 141, "Te": 104}, "rms_displacement_along_one_axis_at_298_K_Å": {"Sc": 0.104, "Ge": 0.093, "Te": 0.09}, "rms_displacement_along_one_axis_at_0_K_Å": {"Sc": 0.051, "Ge": 0.043, "Te": 0.038}, "rms_displacement_by_axis_at_298_K_Å": {"Sc": {"c": 0.105, "perpendicular to c": 0.104}, "Ge": {"c": 0.095, "perpendicular to c": 0.093}, "Te": {"c": 0.086, "perpendicular to c": 0.092}}}, "ground_state": {"method": "r²SCAN", "program": "dft", "energy_above_hull_meV_per_atom": 26, "magnetic_order": "none"}, "notes_on_the_results": {"notes": ["The zone's boundary is listed only where a wave doubles the cell. The softest mode there has 76% of its kinetic energy on Te and 24% on Sc, and moves the atoms mostly along c."]}, "run_times": {"this_property": ["r²SCAN single point (10 atoms, 360 k-points): 27 s on 4 vCPUs (Intel Xeon).", "r²SCAN single point, 45 runs: from 22 s (10 atoms, 360 k-points) to 2.9 min (20 atoms, 180 k-points) on 16 vCPUs, summing to 52 min.", "phonopy, phonon spectrum and thermal properties from given force constants (10 atoms): 2 s on 4 vCPUs (AMD EPYC).", "phonopy, phonon density of states from given force constants (10 atoms): 2 s on 4 vCPUs (AMD EPYC).", "phonopy, phonon dispersion from given force constants (10 atoms): 2 s on 4 vCPUs (AMD EPYC).", "Together these used 14 vCPU-hours."]}}